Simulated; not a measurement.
{"formula": "Na2MgF4", "space_group": "Pbam", "property": "relaxed structure and formation energy", "method": {"name": "r²SCAN", "program": "dft", "known_error": "On oxides and halides in our tests, it missed measured formation enthalpies by 0.07 eV per atom and volumes by 1% on average. Its competing phases and elements may have used any of our builds. Put on one zero, their energies agreed within 0.13 meV per atom in nine of ten, but about one magnetic run in fifty ended in another state."}, "notes": ["A learned potential took the relaxation's first steps, and DFT finished it. No distortion of lower symmetry was looked for, except any that an order of spins or orbitals brings, so the crystal may be unstable against one.", "The hull is built from a list of measured and predicted phases of these elements, in the same method. Most of those were relaxed by a learned potential and then loosely by DFT, which in a few left the potential's cell as it was.", "A label such as F1 counts that element's sites, in the structure's order.", "The formation energy is relative to bcc Na, hcp Mg and F₂ molecules.", "The gap of a halide in r²SCAN is typically 25 to 35% too narrow, by our tests."], "values": {"formation_energy_eV_per_atom": -3.341, "energy_above_hull_meV_per_atom": 12, "cohesive_energy_eV_per_atom": 4.39, "band_gap_eV": 7.45, "gap_is_direct": true, "least_direct_gap_eV": 7.45, "density_g_per_cm3": 2.97, "volume_Å3_per_atom": 11.69, "magnetic_order": "none", "dimensions_of_bonding": 3, "is_polar": false, "nearest_neighbours_Å": {"Mg–F": 1.95, "Na–F": 2.27}, "neighbours": {"Na": "7 F (6 at 2.27 to 2.45 and 1 at 2.76 Å)", "Mg": "6 F (2 at 1.95 and 4 at 2.03 Å) [MgF₆ octahedron, angles 80 to 100°]", "F1": "2 Mg at 2.03 Å (100° apart) and 3 Na (1 at 2.29, 1 at 2.45 and 1 at 2.76 Å)", "F2": "1 Mg at 1.95 Å and 4 Na at 2.27 Å"}, "shortest_distances_of_other_pairs_Å": {"Na–Na": 3.06, "Mg–Mg": 3.1, "Na–Mg": 3.33}, "lowest_mixture_of_other_formulas": [{"formula": "NaMgF3", "space_group": "Pnma", "share_of_atoms": 0.714, "formation_energy_eV_per_atom": -3.513, "structure_is_from": "the Materials Project"}, {"formula": "NaF", "space_group": "Fm-3m", "share_of_atoms": 0.286, "formation_energy_eV_per_atom": -2.951, "structure_is_from": "the Materials Project"}], "energy_above_that_mixture_meV_per_atom": 12}, "structure": {"cell": {"a": 5.512, "b": 9.563, "c": 3.104}, "sites": [["Na", "4g", 0.0662, 0.3191, 0], ["Mg", "2b", 0, 0, 0.5], ["F", "4g", 0.225, 0.0452, 0], ["F", "4h", 0.1337, 0.8112, 0.5]], "relaxed_in": "r²SCAN", "before_relaxation": {"source": "a calculated one from the Alexandria database", "space_group": "Pbam", "cell": {"a": 5.591, "b": 9.804, "c": 3.155}, "sites": [["Na", "4g", 0.0641, 0.319, 0], ["Mg", "2b", 0, 0, 0.5], ["F", "4g", 0.2249, 0.0445, 0], ["F", "4h", 0.1338, 0.813, 0.5]]}}, "notes_on_the_results": {"notes": ["Through its 7 F, Na shares faces with 2 Na, edges with 3 Na and 4 Mg, and corners with 6 Na and 2 Mg. Through its 6 F, Mg shares edges with 8 Na and 2 Mg, and corners with 4 Na.", "Learned potentials relaxed some other structures of this formula and put them higher, and DFT didn't calculate them, so one may still be lower. The nearest are in space groups I4/mmm, Pnma and P2_1/c, and are estimated to lie about 50, 105 and 120 meV per atom higher.", "The relaxed crystal is itself among the listed phases, one from Alexandria.", "No moments survive from a start with parallel spins.", "The band gap is direct, at Γ."]}, "run_times": {"relaxation_and_ground_state": ["The learned potential PET-MAD, first guess at the structure, which DFT may not use (14 atoms): 15 s on 4 vCPUs (Intel Xeon).", "r²SCAN single point, 2 runs (14 atoms): 12 s (60 k-points, spin-polarised) and 14 s (240 k-points) on 4 vCPUs (Intel Xeon).", "r²SCAN relaxation (14 atoms, 60 k-points, 4 steps): 10 s on 4 vCPUs (Intel Xeon).", "r²SCAN single point with band energies (14 atoms, 60 k-points, bands at 100 k-points): 11 s on 16 vCPUs (Intel Xeon).", "r²SCAN single point with band energies (14 atoms, 60 k-points, bands at 4 k-points): 14 s on 4 vCPUs (Intel Xeon).", "Together these used 7.3 vCPU-minutes."]}}